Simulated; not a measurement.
{"material": "amorphous Ni₅₅Ir₁₈P₁₈Ta₉", "nominal_atomic_percent": {"Ir": 18.0, "Ni": 55.0, "P": 18.0, "Ta": 9.0}, "how_its_cells_were_made": "The learned potential PET-MAD-S 1.6 cooled 6 melts of about 100 atoms (starting temperature 2200 to 2400 K) at 24 to 26 K/ps, with its pressure corrected to DFT's, to 45% of their starting temperature, and then to 300 K in a few ps. VASP, in r²SCAN at one k-point, without spin, then relaxed each glass's atoms and volume at 0 K. So fast a quench leaves more disorder than a real glass has, and the composition may really crystallise or unmix.", "cells": 6, "density": {"method": "The volume that VASP's r²SCAN gave after the learned potential's quench.", "known_error": "Against 31 measured amorphous metals it was 3% high on average, and its root-mean-square error in a change was 9%.", "g_per_cm3": 12.0}, "resistivity": {"method": "Calculated by the Kubo–Greenwood formula, in r²SCAN without spin, by our plane-wave PAW DFT code, at 500 eV on a shifted 3×3×3 mesh. The formula's delta function is broadened to a half-width of 0.1 eV at 1/e of its height. The cells' conductivities are averaged over the axes and then over the cells. The structure is VASP's relaxed one, with no thermal motion, so the temperature enters only by the Fermi function. Spin–orbit coupling, localisation beyond the cell, and a real sample's impurities, voids and surfaces are left out.", "known_error": "It narrowly missed our bar on 93 measured amorphous metals with under 40% of Mn, Fe and Co. It was about 10% low on average, and the root-mean-square error of the logarithm was 26% (32% among films), against 53% for one constant. By a split made afterwards, the 71 that are based on transition metals give 21% against 28%, with 83% of clearly different pairs in the right order, where our bar is 85%. All ten that measure over 300 µΩ cm came out at 0.4 to 0.7 of that. Only one of the 93 held nitrogen, and none was a boride or phosphide of an early transition metal.", "numerical_tests": "In tests on other cells, a 4×4×4 mesh moved seven resistivities by −2 to +7%. In PBEsol, 200 atoms moved three glasses' by about 1%, and raised a better conductor's by 19%. Our own sum on VASP's matrix elements agreed within 3% in three cells, in r²SCAN and PBEsol.", "cautions": ["Some of these results are doubtful; see the notes after them."], "at_300_k_microohm_cm": 164.0, "its_standard_error_over_the_cells": 3.0, "by_cell_microohm_cm": {"1": 168.0, "2": 160.0, "3": 174.0, "4": 171.0, "5": 160.0, "6": 155.0}, "at_other_broadenings_microohm_cm": {"0.05 eV": 168.0, "0.2 eV": 162.0, "0.4 eV": 159.0}, "notes_on_the_results": {"cautions": ["In cell 3, the program found no broadening at which the conductivity is level at 300 K.", "Among the checked alloys that were calculated at 100 to 200 µΩ cm, one constant did as well as this method (22%), so a small difference from another such alloy may not be real."]}}, "thermal_conductivity": {"method": "The electrons' part is from the same Kubo–Greenwood sums, in r²SCAN without spin, by our plane-wave PAW DFT code. The vibrations' part is by the harmonic theory of Allen and Feldman, in r²SCAN without spin, by our plane-wave PAW DFT code. That relaxed the atoms of cells 1 and 2 again, and found the force constants by perturbation theory, at 500 eV and Γ with the levels smeared by 0.2 eV. They were interpolated to 4×4×4 wavevectors, and the theory's delta function was given a standard deviation of 0.58 to 0.6 meV. The structure is frozen at every temperature. Anharmonicity and the long free paths of sound waves are left out.", "known_error": "It failed our check on 17 totals from laboratories, with a root-mean-square error of the logarithm of 44%, against 42% for a guess from one resistivity for all. Without one paper's three Fe–Sn films, whose values are indirect, those are 27 and 39%. By a split made afterwards, the seven non-magnetic ones, all bulk glasses of Zr or Pd, give 9 and 15%, but are too few to judge by. The electrons' part has the resistivity's error. In five non-magnetic glasses the vibrations' part was 0.4 to 0.8 of what the measured total leaves after the Wiedemann–Franz law. Only room temperature was compared.", "total_at_300_k_w_per_m_k": 5.0, "electrons_part_at_300_k_w_per_m_k": 4.45, "their_lorenz_number_v2_per_k2": 2.44e-08, "vibrations_part_at_300_k_w_per_m_k": 0.55, "total_by_temperature_w_per_m_k": {"100 K": 1.91, "150 K": 2.72, "200 K": 3.49, "250 K": 4.25, "300 K": 5.0, "400 K": 6.48, "500 K": 7.95, "600 K": 9.44}}, "thermopower": {"method": "The same Kubo–Greenwood sums, in r²SCAN without spin, by our plane-wave PAW DFT code.", "known_error": "It isn't converged in the mesh or the broadening, and halving or doubling that flipped its sign in about a third of 270 alloys. In three papers' nine glasses, eight of them based on Ca or Ga, its sign was right, and its root-mean-square error was 4 µV/K, against 6 for guessing zero. It didn't follow their changes with composition.", "at_300_k_microvolt_per_k": 2.7, "its_standard_error_over_the_cells": 3.0, "at_other_broadenings_microvolt_per_k": {"0.05 eV": 5.8, "0.2 eV": 2.5}}, "density_of_states": {"method": "Our sums over the same levels, in r²SCAN without spin, by our plane-wave PAW DFT code, each broadened by exp(−x²/s²) with s = 0.15 eV, and counting both spins.", "known_error": "It wasn't checked against measurements. A measured Sommerfeld coefficient is larger than the bare one, by the electrons' coupling to vibrations and spins.", "at_the_fermi_level_per_ev_and_atom": 0.63, "bare_sommerfeld_coefficient_mj_per_k2_and_mole_of_atoms": 1.5, "by_depth_below_the_fermi_level_per_ev_and_atom": {"0.5 eV": 1.11, "1 eV": 1.65, "1.5 eV": 1.88, "2 eV": 1.73, "2.5 eV": 1.6, "3 eV": 1.51, "3.5 eV": 1.29, "4 eV": 1.01, "4.5 eV": 0.82, "5 eV": 0.67, "5.5 eV": 0.5, "6 eV": 0.48, "6.5 eV": 0.43, "7 eV": 0.37, "7.5 eV": 0.34, "8 eV": 0.3}}, "thermodynamics": {"method": "Our harmonic sums over the modes of cells 1 and 2, in r²SCAN without spin, by our plane-wave PAW DFT code, at constant volume and with no part for electrons or spins.", "known_error": "They weren't checked against measurements. They leave out anharmonicity, expansion, the glass transition and the configurational entropy.", "heat_capacity_j_per_g_k": {"100 K": 0.159, "150 K": 0.208, "200 K": 0.233, "250 K": 0.248, "300 K": 0.257, "400 K": 0.267, "500 K": 0.272, "600 K": 0.275}, "vibrational_entropy_at_300_k_j_per_k_and_mole_of_atoms": 31.5, "zero_point_energy_mev_per_atom": 36.5}, "run_times": ["r²SCAN ground state and Kubo–Greenwood sums in our DFT code, 6 runs (98 to 102 atoms): 201 to 278 s each on 16 vCPUs (AMD EPYC).", "r²SCAN relaxation, perturbation theory and Allen–Feldman sums in our DFT code, 2 runs (98 to 102 atoms): 748 to 804 s each on 16 vCPUs (AMD EPYC)."]}